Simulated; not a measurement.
{"material": "amorphous Fe₄₉Co₂₇B₂₄", "nominal_atomic_percent": {"B": 24.0, "Co": 27.0, "Fe": 49.0}, "how_its_cells_were_made": "The learned potential PET-OMat-S 1.0 cooled 4 melts of about 100 atoms (starting temperature 2500 to 2700 K) at 69 to 76 K/ps, with its pressure corrected to DFT's, to 45% of their starting temperature, and then to 300 K in a few ps. VASP, in r²SCAN at one k-point, with collinear spin from a ferromagnetic start, then relaxed each glass's atoms and volume at 0 K. So fast a quench leaves more disorder than a real glass has, and the composition may really crystallise or unmix.", "cell": "Number 3 of 4. One cell's values scatter about the glass's.", "atoms_in_the_cell": {"B": 24, "Co": 26, "Fe": 48}, "structure": {"method": "A learned potential's quench, relaxed in r²SCAN by VASP.", "cubic_cell_side_angstrom": 9.922, "positions_angstrom": {"B": [[6.15, 9.89, 3.53], [5.81, 6.58, 2.11], [5.09, 7.09, 6.16], [9.68, 4.3, 0.08], [7.83, 3.77, 2.8], [6.53, 1.66, 0.6], [9.74, 7.07, 8.57], [7.62, 6.21, 4.6], [3.65, 8.52, 9.06], [9.32, 7.2, 1.94], [2.38, 5.16, 1.52], [2.26, 4.67, 3.25], [2.81, 8.73, 2.77], [7.34, 7.48, 1.17], [8.91, 2.51, 4.96], [3.34, 2.37, 6.98], [3.61, 5.05, 4.4], [8.86, 0.48, 8.76], [6.02, 3.82, 7.68], [4.75, 0.16, 6.64], [0.1, 2.71, 0.92], [3.66, 3.74, 0.99], [0.46, 1.11, 1.75], [1.74, 5.05, 6.93]], "Co": [[9.11, 8.73, 7.65], [1.23, 5.61, 4.89], [4.82, 8.23, 2.65], [9.12, 8.92, 5.36], [7.16, 9.34, 9.24], [4.05, 5.47, 0.17], [4.17, 0.5, 3.19], [3.25, 2.21, 9.46], [5.27, 8.94, 5.1], [6.51, 3.68, 4.29], [1.76, 4.04, 9.89], [3.5, 5.87, 6.23], [5.24, 8.41, 7.72], [1.45, 8.66, 4.5], [7.76, 0.8, 4.68], [3.24, 9.88, 0.84], [3.81, 3.07, 3.54], [1.17, 7.22, 6.71], [8.77, 4.54, 4.47], [9.12, 8.46, 0.2], [0.35, 5.18, 8.29], [9.13, 2.26, 2.91], [3.93, 5.79, 2.61], [9.46, 2.68, 8.83], [0.41, 1.05, 4.91], [5.58, 6.16, 4.34]], "Fe": [[9.06, 9.61, 2.92], [2.51, 3.64, 5.63], [5.33, 5.85, 8.03], [3.12, 0.41, 8.04], [5.13, 0.5, 9.35], [1.13, 9.76, 6.81], [5.46, 1.5, 4.99], [3.1, 7.5, 0.97], [7.88, 3.47, 0.85], [9.14, 1.32, 6.86], [4.63, 1.93, 1.47], [2.01, 2.63, 1.87], [3.52, 4.13, 8.03], [8.96, 6.3, 6.49], [6.86, 5.27, 6.3], [6.61, 9.58, 1.56], [7.42, 7.13, 8.44], [4.85, 3.88, 5.89], [7.67, 5.76, 2.57], [3.43, 7.38, 4.44], [7.17, 8.02, 3.42], [7.23, 1.98, 8.62], [2.64, 6.45, 8.45], [1.01, 3.13, 4.07], [9.44, 7.02, 4.05], [1.55, 8.54, 8.99], [3.0, 1.0, 5.48], [8.55, 1.02, 0.78], [1.58, 6.81, 2.76], [7.33, 2.82, 6.34], [0.12, 4.77, 2.24], [7.88, 4.51, 8.38], [5.14, 1.98, 7.46], [6.41, 5.62, 0.3], [0.99, 6.44, 0.42], [1.01, 8.88, 1.63], [5.66, 4.22, 2.16], [6.96, 0.1, 6.97], [3.21, 8.46, 6.58], [1.88, 0.69, 3.19], [6.71, 1.85, 2.68], [8.67, 6.02, 0.31], [9.84, 3.8, 6.39], [1.03, 0.91, 9.63], [1.45, 2.46, 7.59], [7.11, 7.77, 5.92], [5.47, 3.38, 9.61], [5.34, 7.79, 0.16]]}}, "density": {"method": "The volume that VASP's r²SCAN gave after the learned potential's quench.", "known_error": "Against 31 measured amorphous metals it was 3% high on average, and its root-mean-square error in a change was 9%.", "g_per_cm3": 7.6}}